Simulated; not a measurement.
{"formula": "Tl2Ti2O7", "space_group": "C2/m", "property": "orbital make-up of the electronic states", "method": {"name": "r²SCAN, with Löwdin's projections of the states", "program": "our DFT code", "known_error": "In our tests on 61 crystals, our DFT code and VASP agreed within 0.05 eV on a centre and 1 point on a share nine times in ten, but another choice of orbitals often changes a share by 10 to 60% of itself, and typically moves a centre by 0.1 eV, or by 0.3 for an early metal's d and 0.7 for a metal's p."}, "notes": ["Our DFT code projects the states on free atoms' orbitals, made orthogonal by Löwdin's method, and our own script averages over energy, so counts and shares are approximate.", "A shell's centre is the mean energy of the middle 80% of its filled states, over all its element's atoms, and its marks are the means around their 10% and 90% points. Its count includes its share of the bonds, so a formally empty shell has one too.", "What a shell has below the lowest energy that is counted, as in the 2s bands of N, O and F, is left out, so its count can be short.", "Energies are from the valence-band top, and states are counted down to −12 eV, or −17 for Tl 6s. A shell may have gaps between its marks, so its centre is a mean and needn't be a level. Weight in a distant band can pull a mark far out, and the centre too.", "The shares of the highest filled and the lowest empty state are means over any states that are degenerate with them. Those within 0.3 eV can differ, since a flatter band nearby can outweigh that state.", "The rest of the states lies in shells that aren't named, such as most elements' outer s, or in no orbital, as between the atoms. Most metals' empty p shells aren't projected on, so their neighbours' counts and shares take in part of that weight.", "These states are calculated without spin–orbit coupling, which would split Tl 6p.", "The remaining notes are on the crystal's structure and ground state.", "The gap in r²SCAN is typically 20 to 30% too narrow, by our tests."], "values": {"filled_shells": {"Tl 6s": {"electrons_per_atom": 0.7, "centre_eV": -5.26, "lower_mark_eV": -5.7, "upper_mark_eV": -3.5}, "Tl 6p": {"electrons_per_atom": 0.7, "centre_eV": -2.93, "lower_mark_eV": -4.1, "upper_mark_eV": -1.3}, "Ti 3d": {"electrons_per_atom": 2.0, "centre_eV": -2.61, "lower_mark_eV": -4.2, "upper_mark_eV": -1.2}, "O 2p": {"electrons_per_atom": 4.9, "centre_eV": -1.99, "lower_mark_eV": -4.3, "upper_mark_eV": -0.5}}, "shares_within_0.3_eV_of_the_valence_band_top_percent": {"O 2p": 92, "Ti 3d": 2, "the rest": 6}, "shares_within_0.3_eV_of_the_conduction_band_bottom_percent": {"Tl 6s": 39, "O 2p": 18, "Ti 3d": 13, "Tl 6p": 1, "the rest": 28}, "shares_of_the_highest_filled_state_percent": {"O 2p": 93, "the rest": 7}, "shares_of_the_lowest_empty_state_percent": {"Tl 6s": 39, "O 2p": 18, "Ti 3d": 9, "the rest": 35}}, "structure": {"cell": {"a": 6.656, "b": 9.317, "c": 5.272, "beta": 100.8}, "sites": [["Tl", "4g", 0, 0.309, 0], ["Ti", "4i", 0.2473, 0, 0.4038], ["O", "2c", 0, 0, 0.5], ["O", "4i", 0.4282, 0, 0.7189], ["O", "8j", 0.2345, 0.1658, 0.2134]], "relaxed_in": "r²SCAN", "starting_structure": "a calculated one, made by putting other elements into a structure from the Materials Project or the Crystallography Open Database and relaxing it with the learned potential PET-OMat"}, "ground_state": {"method": "r²SCAN", "program": "our DFT code", "energy_above_hull_meV_per_atom": 61, "magnetic_order": "none"}, "run_times": {"this_property": ["Our DFT code, r²SCAN single point with density of states (11 atoms, 5×5×5 k-mesh, 11×11×11 k-mesh for the density of states): 26 s on 16 vCPUs (Intel Xeon)."]}}